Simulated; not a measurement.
{"formula": "SrIr2P2", "space_group": "P3_221", "property": "surface energy and band edges", "of": {"face": "(1 0 -1 1)", "terminations": ["P, with Ir at 0.16 Å beneath it as cut", "SrIr, with P at 0.76 Å beneath it as cut"]}, "method": {"name": "r²SCAN on a slab, with HSE06 for the band edges that are marked so", "program": "dft", "known_error": "In our tests on ten faces, ionisation energies were on average 0.4 eV off in HSE06 and 0.8 in r²SCAN, and up to 1.1 and 1.7 too low (MgO), and seven faces' affinities 0.3 and 0.4 eV off on average, and up to 0.9 and 1.2; the surface energy is untested."}, "notes": ["The band edges given are the crystal's own.", "The surface stress is rough: in our test on one face of a metal, it went from 0.8 to 1.9 N/m with the mesh and the thickness.", "The slab's two sides differ, so its energy and stress are their means, and any pair of numbers is in the order of the terminations.", "The slab is bare and stoichiometric. A learned potential (PET-OMat) chose its cut and starting positions, from which r²SCAN relaxed it, with its middle held. A reconstruction may have been missed.", "The remaining notes are on the crystal's structure and ground state.", "The ground state's two gaps alone don't show whether spin–orbit coupling has inverted the bands.", "With spin–orbit coupling a gap in r²SCAN is usually too narrow, unless the bands are inverted, so it needn't be nearer the real one than the gap without."], "caution": "Some of these results are doubtful; see the notes after them.", "structure": {"cell": {"a": 6.729, "c": 7.11}, "sites": [["Sr", "3a", 0.3997, 0, "2/3"], ["Ir", "3a", 0.8707, 0, "2/3"], ["Ir", "3b", 0.4902, 0, "1/6"], ["P", "6c", 0.1232, 0.7839, 0.0422]], "relaxed_in": "r²SCAN", "starting_structure": "a calculated one from the Materials Project", "slab": {"atoms": 75, "thickness_A": 22.5, "surface_cell": {"a": 6.73, "b": 9.79, "gamma": 69.9}}}, "values": {"mean_surface_energy_J_per_m2": 1.4, "ionisation_energy_eV": [4.21, 3.34], "electron_affinity_eV": [3.83, 2.96], "ionisation_energy_hse06_eV": [4.38, 3.41], "electron_affinity_hse06_eV": [3.76, 2.79], "work_function_eV": [4.12, 3.25], "mean_tensile_surface_stress_averaged_over_directions_N_per_m": 0.5, "outer_atoms_move_out_from_slab_middle_A": [{"P": 0.03}, {"Ir": -0.24, "Sr": -0.1}]}, "ground_state": {"method": "r²SCAN", "program": "dft", "energy_above_hull_meV_per_atom": 0, "magnetic_order": "none"}, "notes_on_the_results": {"notes": ["The slab has no gap, because its faces have states of their own or charge passes between them. Moments or a larger reconstruction could open a gap and lower the energy.", "The band edges in HSE06 rest on its gap for the crystal, of 0.62 eV. In our tests on eight semiconductors of Ru or Ir, HSE06's gaps were 0.3 eV wider than measured on average, and r²SCAN's were the nearer in six.", "HSE06 was run on a mesh that is coarse for a slab with no gap, so its band edges are less sure.", "The cut breaks 9.7 Ir–P (2.32 to 2.41 Å) and 8.1 Sr–P (3.08 to 3.16 Å) bonds per nm², besides 1.6 Ir–Ir (2.81 Å) contacts, for the two new faces together.", "The values leave out spin–orbit coupling, which takes the crystal's gap from 0.38 to 0.28 eV, and can move both band edges. If it inverts the bands, the real face may have states that cross the gap.", "Another cut of this face gives 1.37 J/m², as the mean of its two sides.", "Another cut of this face gives 1.4 J/m².", "The remaining notes are on the crystal's structure and ground state.", "In r²SCAN, a gap as narrow as this crystal's is often half the real one, or less."]}, "run_times": {"this_property": ["The learned potential PET-OMat, first guess at the structure, which DFT may not use (15 atoms): 7 s on 4 vCPUs (AMD EPYC).", "The learned potential PET-OMat, screening and relaxations of candidate slabs, 4 runs (at most 128 atoms): from 65 s (1 face) to 6.2 min (13 faces) on 16 vCPUs, summing to 9.8 min.", "r²SCAN single point, 33 runs: from 16 s (30 atoms, 9 k-points, cell with vacuum) to 16 min (150 atoms, 30 k-points, cell with vacuum) on 16 vCPUs (AMD EPYC), summing to 2.0 h.", "r²SCAN single point, 3 runs (15 atoms): from 23 s (5×5×5 k-mesh) to 56 s (120 k-points) on 4 vCPUs (AMD EPYC), summing to 2.2 min.", "r²SCAN relaxation in a fixed cell, 18 runs (cell with vacuum): from 50 s (30 atoms, 16 k-points, 6 steps) to 12 min (150 atoms, 12 k-points, 6 steps) on 16 vCPUs (AMD EPYC), summing to 66 min.", "HSE06 single point with band energies (15 atoms, 4×4×4 k-mesh, bands at 4 k-points): 69 s on 16 vCPUs (AMD EPYC).", "r²SCAN single point with band energies, 2 runs (15 atoms, bands at 1 k-point): 14 s (4×4×4 k-mesh) and 18 s (100 k-points) on 4 vCPUs (AMD EPYC).", "HSE06 single point, 4 runs (cell with vacuum): from 6.2 min (30 atoms, 9 k-points) to 73 min (60 atoms, 6 k-points) on 16 vCPUs (AMD EPYC), summing to 2.0 h.", "HSE06 single point, 2 runs (90 atoms, 6 k-points, cell with vacuum): 55 min to 3.3 h each on 32 vCPUs.", "Together these used 220 vCPU-hours.", "These runs were for 6 cuts of its faces together."]}}